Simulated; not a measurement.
{"formula": "Ag4Mn3O8", "space_group": "R32", "property": "magnetic ground state among collinear orders", "method": {"name": "r²SCAN+U (U = 1.7 eV on Mn)", "program": "dft", "known_error": "On oxides and halides with a U in our tests, it told rightly whether a magnet has a net moment or is an antiferromagnet in 158 of 184, missed measured ordered moments by 0.3 μB on average, and gave an order to 10 of 11 that really have none. Its competing phases and elements may have used any of our builds. Put on one zero, their energies agreed within 0.13 meV per atom in nine of ten, but about one magnetic run in fifty ended in another state."}, "notes": ["The moments are spins alone, and a site's is that within a sphere whose radius is about 0.4 of its atom's shortest bond.", "A label such as Mn1 counts that element's sites, in the structure's order.", "In our tests on oxides, the gap in r²SCAN with a U missed measured ones by 0.5 eV on average, and was about as often too wide as too narrow."], "caution": "Some of these results are doubtful; see the notes after them.", "structure": {"cell": {"a": 12.653, "c": 15.279}, "sites": [["Ag", "3a", 0, 0, 0], ["Ag", "9e", 0.337, 0, 0.5], ["Ag", "18f", 0.0377, 0.1549, 0.5964], ["Ag", "18f", 0.0661, 0.5253, 0.6439], ["Mn", "9d", 0.5402, 0, 0], ["Mn", "9e", 0.7054, 0, 0.5], ["Mn", "18f", 0.0548, 0.9027, 0.1946], ["O", "6c", 0, 0, 0.2623], ["O", "18f", 0.0143, 0.7574, 0.7456], ["O", "18f", 0.0506, 0.5607, 0.7823], ["O", "18f", 0.0507, 0.8359, 0.4209], ["O", "18f", 0.0507, 0.1428, 0.8654], ["O", "18f", 0.0589, 0.2455, 0.272]], "relaxed_in": "r²SCAN+U (U = 1.7 eV on Mn)", "starting_structure": "a calculated one from the Materials Project"}, "values": {"magnetic_order": "ferromagnetic", "kind_of_order_is_decided_in_this_method": true, "net_moment_μB_per_formula_unit": 9.0, "magnetisation_T": 0.59, "site_moments_μB": {"Mn1": 2.65, "Mn2": 2.66, "Mn3": 2.67, "O1": -0.05, "O2": -0.05, "O6": -0.04}, "list_of_orders": [{"order": "parallel spins", "energy_meV_per_magnetic_atom": 0}, {"order": "spins opposed in none of the Mn1–Mn3 pairs at 2.91 Å, none of the Mn1–Mn2 pairs at 2.92 Å and 2/3 of the Mn3–Mn3 pairs at 2.92 Å", "energy_meV_per_magnetic_atom": 4.9}, {"order": "spins opposed in 1/3 of the Mn1–Mn3 pairs at 2.91 Å, 1/3 of the Mn1–Mn2 pairs at 2.92 Å and none of the Mn3–Mn3 pairs at 2.92 Å", "energy_meV_per_magnetic_atom": 5.1}, {"order": "spins opposed in all of the Mn1–Mn3 pairs at 2.91 Å, all of the Mn1–Mn2 pairs at 2.92 Å and none of the Mn3–Mn3 pairs at 2.92 Å", "energy_meV_per_magnetic_atom": 16.3}]}, "ground_state": {"method": "r²SCAN+U", "program": "dft", "energy_above_hull_meV_per_atom": 0}, "notes_on_the_results": {"notes": ["By their coarse meshes of k-points, the list's energies can be several meV off.", "This is the lowest state found from 59 collinear starts. The list's distances and energies, per Mn, are from rougher runs with fewer k-points, on the structure relaxed from parallel spins. With the full k-points, and relaxed only where that promised a gain, the best other state lies 4.9 meV per Mn higher. The list leaves out further states, from +8.0 up."]}}